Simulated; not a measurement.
{"formula": "Ag2In2Te3S", "space_group": "C2", "property": "point defect", "of": {"defect": "Te on S's site"}, "method": {"name": "r²SCAN+rVV10 supercell at one k-point, searched from several starting structures in PBEsol, corrected for its size, and set against HSE06's band edges", "program": "VASP 6.6.1, with our DFT code for the band edges and the permittivity, and pydefect 0.10.1 for the correction", "known_error": "This sort of defect wasn't checked systematically, but donors' levels deeper than 0.1 eV were 0.4 eV from measured ones on average, and anion vacancies' 0.6 eV; formation energies were 0.5 eV off for Schottky and Frenkel pairs, nearly all in halides, and a like calculation of neutral oxygen vacancies was 0.8 eV off."}, "notes": ["Charges from +2 to −2 were calculated, in a supercell of 48 atoms whose images lie 11.8 Å apart. There, at one mean-value k-point, away from Γ, VASP relaxed 15 defect structures with PBEsol, and then, with r²SCAN+rVV10, the best at each charge that the defect held. A relaxation stops, often at its first step in the second functional, once it is predicted to gain under 4 meV more in the first or 8 meV in the second, and that gain is counted. One that runs out of steps may have up to 50 meV left. The size correction (after Kumagai and Oba) uses a static permittivity of 11.6 to 12.4 by axis.", "An electron that might trap itself beside it wasn't sought. Only the nearest neighbours are listed, so longer bonds may be left out.", "The remaining notes are on the crystal's structure and ground state.", "r²SCAN+rVV10 puts Cu's and Ag's filled d levels too high, so such a compound's gap is typically 0.6 to 1.1 eV too narrow, and can close.", "With spin–orbit coupling a gap in r²SCAN+rVV10 is usually too narrow, so it needn't be nearer the real one than the gap without."], "structure": {"cell": {"a": 13.753, "b": 6.366, "c": 6.272, "beta": 116.12}, "sites": [["Ag", "4c", 0.1113, 0, 0.8247], ["In", "4c", 0.1216, 0.4691, 0.3816], ["Te", "2a", 0, 0.735, 0], ["Te", "4c", 0.248, 0.2225, 0.2353], ["S", "2b", 0, 0.2532, 0.5]], "relaxed_in": "r²SCAN+rVV10", "starting_structure": "a calculated one, made by putting other elements into a structure from the Materials Project or the Crystallography Open Database and relaxing it with the learned potential PET-OMat"}, "values": {"host_band_gap_eV": 1.06, "stable_charges": [0], "transition_levels": [], "formation_energy_with_fermi_level_at_valence_band_top_eV": {"0": -0.1}, "formation_energy_with_fermi_level_in_mid_gap_eV": -0.1, "growth_for_these_energies": {"favours_the_defect": "most", "chemical_potentials_from_elements_at_0_K_eV": {"Te": -0.24, "S": -0.77}, "in_equilibrium_with": ["the phases into which the crystal would decompose, in its place", "solid Ag₂Te from the Materials Project", "solid AgIn₅S₈ from the Materials Project", "solid AgInTe₂ from the Materials Project"]}}, "ground_state": {"method": "r²SCAN+rVV10", "program": "our DFT code", "energy_above_hull_meV_per_atom": 22, "magnetic_order": "none"}, "notes_on_the_results": {"notes": ["Aligned by the mean electrostatic potential, HSE06's valence-band top lies 0.29 eV below r²SCAN+rVV10's, and its conduction-band bottom 0.18 eV above r²SCAN+rVV10's, whose gap is 0.59 eV with the supercell's settings. These values leave out spin–orbit coupling, which narrows the ground state's gap by 0.11 eV. Unless it is said below, a deep level stays put while those edges move, so its depth changes by that edge's shift.", "The defect is neutral at every Fermi level, with no level in the gap.", "At a charge of 0, it has 2 Ag at 2.74 Å and 2 In at 2.77 Å, where S had 2 Ag at 2.52 Å and 2 In at 2.52 Å.", "These energies put the crystal 22 meV per atom above its competing phases of other formulas, which is within the functional's error, so it is taken as level with them, which narrows the chemical potentials' range or fixes them.", "When neutral it costs about nothing, so it mixes freely with the host."]}, "run_times": {"this_property": ["Our DFT code, r²SCAN single point, 2 runs (8 atoms): 9 s (36 k-points) and 50 s (147 k-points) on 4 vCPUs.", "Our DFT code, r²SCAN single point with band energies, 3 runs (8 atoms): from 18 s (96 k-points, bands at 5 k-points) to 88 s (96 k-points, bands at 141 k-points) on 4 vCPUs, summing to 2.1 min.", "Our DFT code, HSE06 single point with band energies (8 atoms, 60 k-points, bands at 1 k-point): 2.1 min on 16 vCPUs (AMD EPYC).", "Our DFT code, HSE06 single point (8 atoms, 60 k-points): 2.0 min on 16 vCPUs (AMD EPYC).", "Our DFT code, r²SCAN DFPT Γ-point phonons, permittivity and Born charges with their ground state (8 atoms, 147 k-points, further k-points of its own for the field's response): 9.1 min on 4 vCPUs (Intel Xeon 6975P-C).", "pydefect, finite-size charge corrections, 12 runs: 2 to 3 s each on 4 vCPUs (AMD EPYC), summing to 26 s.", "Its runs, timed or not, include those on the perfect crystal, and any on an element, but not those behind its hull of competing phases."]}}